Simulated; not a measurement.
{"material": "amorphous Co₆₅B₃₀Fe₅", "nominal_atomic_percent": {"B": 30.0, "Co": 65.0, "Fe": 5.0}, "how_its_cells_were_made": "The learned potential PET-OMat-S 1.0 cooled 4 melts of about 100 atoms (starting temperature 2400 to 2600 K) at 66 to 71 K/ps, with its pressure corrected to DFT's, to 45% of their starting temperature, and then to 300 K in a few ps. VASP, in r²SCAN at one k-point, with collinear spin from a ferromagnetic start, then relaxed each glass's atoms and volume at 0 K. So fast a quench leaves more disorder than a real glass has, and the composition may really crystallise or unmix.", "cell": "Number 4 of 4. One cell's values scatter about the glass's.", "atoms_in_the_cell": {"B": 30, "Co": 66, "Fe": 5}, "structure": {"method": "A learned potential's quench, relaxed in r²SCAN by VASP.", "cubic_cell_side_angstrom": 9.752, "positions_angstrom": {"B": [[1.79, 8.36, 0.61], [3.49, 1.83, 4.85], [6.38, 8.39, 5.28], [5.75, 7.2, 2.54], [1.72, 3.65, 9.31], [4.24, 9.57, 7.05], [1.23, 2.1, 2.48], [4.77, 9.19, 0.35], [8.04, 4.96, 3.49], [6.23, 0.25, 0.88], [5.35, 6.15, 1.18], [2.7, 5.35, 6.82], [1.25, 7.57, 4.98], [0.92, 3.49, 1.37], [1.56, 6.7, 6.6], [3.17, 8.04, 3.98], [9.1, 1.68, 8.95], [3.89, 5.64, 0.32], [7.06, 4.01, 9.3], [5.04, 7.98, 6.32], [6.4, 5.16, 6.92], [4.53, 5.33, 4.48], [6.62, 1.59, 7.6], [6.96, 2.65, 6.15], [9.53, 5.92, 9.5], [5.72, 3.21, 2.55], [9.41, 4.11, 7.04], [8.86, 8.51, 7.56], [0.58, 0.94, 5.79], [2.78, 8.95, 2.43]], "Co": [[2.67, 5.99, 4.8], [7.22, 3.11, 4.04], [9.7, 6.05, 4.21], [3.05, 1.28, 2.88], [5.54, 3.42, 7.99], [4.83, 1.8, 1.27], [1.28, 1.81, 0.12], [7.6, 3.66, 1.75], [5.32, 4.13, 0.78], [9.3, 6.65, 6.57], [9.14, 0.94, 3.74], [0.88, 2.45, 7.48], [6.88, 7.19, 7.1], [3.05, 8.05, 6.14], [8.04, 2.94, 7.8], [3.23, 3.46, 6.22], [2.65, 9.18, 8.42], [3.63, 7.63, 0.84], [1.56, 2.28, 4.56], [1.74, 4.55, 3.05], [0.85, 8.87, 6.61], [7.08, 0.9, 5.06], [1.81, 5.63, 0.56], [9.04, 2.5, 5.56], [4.8, 9.24, 2.43], [3.45, 4.41, 8.59], [2.6, 0.89, 6.43], [3.02, 6.74, 8.31], [8.36, 8.65, 5.51], [4.99, 1.72, 6.34], [9.38, 3.84, 9.62], [3.17, 2.11, 8.42], [9.49, 3.38, 3.32], [5.23, 1.71, 3.82], [9.46, 8.33, 3.51], [0.95, 0.01, 1.97], [6.27, 7.94, 0.8], [5.66, 5.85, 8.79], [7.86, 6.91, 2.57], [5.99, 5.18, 3.09], [3.03, 0.38, 0.71], [6.28, 9.5, 6.91], [3.72, 5.72, 2.44], [7.31, 6.55, 4.78], [4.42, 9.58, 4.88], [4.94, 7.25, 4.32], [6.89, 8.88, 3.44], [6.98, 2.05, 0.04], [8.74, 0.72, 7.11], [9.11, 1.81, 1.38], [3.02, 3.38, 1.23], [8.11, 5.3, 8.11], [4.92, 8.1, 8.39], [0.08, 9.52, 9.33], [7.99, 4.62, 5.74], [5.55, 3.94, 5.46], [8.27, 9.25, 1.5], [8.19, 7.48, 9.11], [5.05, 0.83, 8.74], [1.76, 7.22, 2.72], [1.72, 9.48, 4.35], [1.06, 5.08, 7.97], [3.78, 3.6, 3.71], [4.61, 5.96, 6.49], [0.86, 7.43, 8.58], [0.02, 7.49, 1.12]], "Fe": [[1.04, 4.39, 5.52], [7.46, 5.69, 0.69], [7.03, 1.36, 2.45], [7.46, 9.66, 8.92], [9.55, 5.29, 1.89]]}}, "density": {"method": "The volume that VASP's r²SCAN gave after the learned potential's quench.", "known_error": "Against 31 measured amorphous metals it was 3% high on average, and its root-mean-square error in a change was 9%.", "g_per_cm3": 8.04}}